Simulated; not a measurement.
{"formula": "Ba3TiMo2O9", "space_group": "C2", "property": "orbital make-up of the electronic states", "method": {"name": "r²SCAN+U (U = 1.4 eV on Ti and 2.7 eV on Mo), with Löwdin's projections of the states", "program": "our DFT code", "known_error": "In our tests on eleven compounds of Cr to Ni, VASP's U, which acts on other orbitals than our DFT code's, gave the d states 1 to 9 points more of the valence edge, in one made the lowest empty state another band's, and moved the d states' centre up by up to 0.4 eV and the anion's p down by up to 0.6 in the five where those were compared, while another choice of orbitals often changes a share by 10 to 60% of itself."}, "notes": ["Our DFT code projects the states on free atoms' orbitals, made orthogonal by Löwdin's method, and our own script averages over energy, so counts and shares are approximate.", "A shell's centre is the mean energy of the middle 80% of its filled states, over all its element's atoms, and its marks are the means around their 10% and 90% points. Its count includes its share of the bonds, so a formally empty shell has one too.", "What a shell has below the lowest energy that is counted, as in the 2s bands of N, O and F, is left out, so its count can be short.", "Energies are from the valence-band top, and states are counted down to −12 eV, or −17 for Ba 5p. A shell may have gaps between its marks, so its centre is a mean and needn't be a level. Weight in a distant band can pull a mark far out, and the centre too.", "The U lowers the filled states of the shell that it acts on and raises the empty ones, so these figures depend on its size.", "The shares of the highest filled and the lowest empty state are means over any states that are degenerate with them. Those within 0.3 eV can differ, since a flatter band nearby can outweigh that state.", "The rest of the states lies in shells that aren't named, such as most elements' outer s, or in no orbital, as between the atoms. Most metals' empty p shells aren't projected on, so their neighbours' counts and shares take in part of that weight.", "The empty d shell of Ba is projected on for the shares, and not for the counts.", "The d shell of Ba is wide enough to take in part of the neighbours' states, so its weight in the filled states can be too high.", "These states are calculated without spin–orbit coupling, which would split Ba 5p.", "The remaining notes are on the crystal's structure and ground state.", "The gap in r²SCAN+U may be too narrow, but a U on Mo or W can also open a gap in a crystal that is really a metal.", "r²SCAN+U can choose the wrong magnetic order, or give one to a crystal that really has none.", "With a U, an order of the d orbitals can distort a crystal far more than it really does."], "caution": "The crystal's structure or ground state is in some doubt; see the notes after the results.", "values": {"filled_shells": {"Ba 5p": {"electrons_per_atom": 5.9, "centre_eV": -11.87, "lower_mark_eV": -12.2, "upper_mark_eV": -10.2}, "Ti 3d": {"electrons_per_atom": 2.0, "centre_eV": -4.41, "lower_mark_eV": -5.9, "upper_mark_eV": -2.1}, "Mo 4d": {"electrons_per_atom": 3.8, "centre_eV": -4.05, "lower_mark_eV": -6.2, "upper_mark_eV": -0.4}, "O 2p": {"electrons_per_atom": 5.1, "centre_eV": -3.71, "lower_mark_eV": -5.8, "upper_mark_eV": -2.0}}, "shares_within_0.3_eV_of_the_valence_band_top_percent": {"Mo 4d": 47, "O 2p": 47, "Ba 5d": 3, "Ti 3d": 1, "the rest": 2}, "shares_within_0.3_eV_of_the_conduction_band_bottom_percent": {"Mo 4d": 59, "O 2p": 23, "Ti 3d": 12, "Ba 5d": 3, "the rest": 2}, "shares_of_the_highest_filled_state_percent": {"O 2p": 49, "Mo 4d": 47, "Ba 5d": 2, "the rest": 2}, "shares_of_the_lowest_empty_state_percent": {"Mo 4d": 56, "O 2p": 20, "Ti 3d": 17, "Ba 5d": 4, "the rest": 3}}, "structure": {"cell": {"a": 9.876, "b": 5.768, "c": 7.028, "beta": 90.88}, "sites": [["Ba", "2a", 0, 0, 0], ["Ba", "4c", 0.1673, 0.4999, 0.6651], ["Ti", "2b", 0, 0.9935, 0.5], ["Mo", "4c", 0.1663, 0.5, 0.1687], ["O", "2a", 0, 0.4981, 0], ["O", "4c", 0.0802, 0.7621, 0.34], ["O", "4c", 0.0821, 0.2521, 0.3349], ["O", "4c", 0.1664, 0.0037, 0.6644], ["O", "4c", 0.248, 0.7443, 0.0032]], "relaxed_in": "r²SCAN+U (U = 1.4 eV on Ti and 2.7 eV on Mo)", "starting_structure": "a guess, made by putting other elements into another crystal's structure, and relaxing or resizing it with learned potentials"}, "ground_state": {"method": "r²SCAN+U", "program": "our DFT code", "energy_above_hull_meV_per_atom": 0, "magnetic_order": "antiferromagnetic"}, "notes_on_the_results": {"notes": ["The highest energy at which Ba 5p holds most of the states is −11.52 eV, and the next band begins 4.80 eV above that.", "The remaining notes are on the crystal's structure and ground state.", "The crystal's relaxation began in space group P-3m1 with 15 atoms in the primitive cell, and didn't keep that symmetry.", "The electrons with a U may settle in several states, and this is the lowest that a search found in this cell."]}, "run_times": {"this_property": ["Our DFT code, r²SCAN+U single point with density of states, 2 runs (30 atoms, 5×5×5 k-mesh, 11×11×11 k-mesh for the density of states, spin-polarised): 8.4 to 8.8 min each on 16 vCPUs (AMD EPYC).", "Of these, the runs added for the analysis of the shells (methods run: r²SCAN+U) used 2.4 vCPU-hours.", "Of these, the runs added for the analysis of the band edges (methods run: r²SCAN+U) used 2.3 vCPU-hours.", "A calculation may also rest on runs that weren't added for it."]}}